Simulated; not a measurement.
{"formula": "Sr2MgCu3Sb4", "space_group": "P-4m2", "property": "relaxed structure and formation energy", "method": {"name": "r²SCAN", "program": "dft", "known_error": "On compounds other than oxides and halides in our tests, it missed measured formation enthalpies by 0.06 eV per atom and volumes by 1.6% on average. Its competing phases and elements may have used any of our builds. Put on one zero, their energies agreed within 0.13 meV per atom in nine of ten, but about one magnetic run in fifty ended in another state."}, "notes": ["A learned potential took the relaxation's first steps, and DFT finished it. No distortion of lower symmetry was looked for, except any that an order of spins or orbitals brings, so the crystal may be unstable against one.", "The values with spin–orbit coupling rest on a further run, with no atom moved. All the others leave it out.", "The hull is built from a list of measured and predicted phases of these elements, in the same method. Most of those were relaxed by a learned potential and then loosely by DFT, which in a few left the potential's cell as it was.", "In our tests the cohesive energies of 22 transition metals missed by 0.4 eV per atom on average, and a compound carries its elements' errors in proportion.", "The states at the Fermi level are averaged over about 0.1 eV.", "A label such as Cu1 counts that element's sites, in the structure's order.", "Our list of phases has no other structure of this formula, so none was compared."], "values": {"formation_energy_eV_per_atom": -0.577, "energy_above_hull_meV_per_atom": 36, "cohesive_energy_eV_per_atom": 3.29, "band_gap_eV": 0.0, "states_at_fermi_level_per_eV_per_atom": 0.09, "unenhanced_sommerfeld_coefficient_mJ_per_K2_per_mol_of_atoms": 0.22, "density_g_per_cm3": 6.12, "volume_Å3_per_atom": 23.79, "magnetic_order": "none", "formation_energy_with_spin_orbit_eV_per_atom": -0.574, "band_gap_with_spin_orbit_eV": 0.0, "states_at_fermi_level_with_spin_orbit_per_eV_per_atom": 0.09, "dimensions_of_bonding": 3, "is_polar": false, "nearest_neighbours_Å": {"Cu–Sb": 2.59, "Mg–Sb": 2.81, "Sr–Cu": 3.51}, "neighbours": {"Sr": "6 Cu (4 at 3.51 and 2 at 3.71 Å), 8 Sb (4 at 3.52 and 4 at 3.53 Å) and 2 Mg at 3.71 Å", "Mg": "4 Sb at 2.81 Å, 4 Cu at 3.27 Å and 4 Sr at 3.71 Å", "Cu1": "4 Sb at 2.81 Å, 4 Mg at 3.27 Å and 4 Sr at 3.71 Å", "Cu2": "5 Sb (1 at 2.59 and 4 at 2.69 Å) and 4 Sr at 3.51 Å", "Sb1 and Sb2": "4 Cu at 2.69 Å, 4 Sb at 3.27 Å and 4 Sr at 3.53 Å [distorted cuboctahedron]", "Sb3": "3 Cu (1 at 2.59 and 2 at 2.81 Å), 2 Mg at 2.81 Å and 4 Sr at 3.52 Å"}, "lowest_mixture_of_other_formulas": [{"formula": "SrCu2Sb2", "space_group": "P4/nmm", "share_of_atoms": 0.75, "formation_energy_eV_per_atom": -0.503, "structure_is_from": "the Materials Project"}, {"formula": "SrMg2Sb2", "space_group": "P-3m1", "share_of_atoms": 0.25, "formation_energy_eV_per_atom": -0.942, "structure_is_from": "the Materials Project"}], "energy_above_that_mixture_meV_per_atom": 36}, "structure": {"cell": {"a": 4.626, "c": 11.117}, "sites": [["Sr", "2g", 0, 0.5, 0.2607], ["Mg", "1a", 0, 0, 0], ["Cu", "1b", 0.5, 0.5, 0], ["Cu", "2g", 0, 0.5, 0.6241], ["Sb", "1c", 0.5, 0.5, 0.5], ["Sb", "1d", 0, 0, 0.5], ["Sb", "2g", 0, 0.5, 0.8568]], "relaxed_in": "r²SCAN", "before_relaxation": {"source": "a calculated one from the Alexandria database", "space_group": "P-4m2", "cell": {"a": 4.651, "c": 11.231}, "sites": [["Sr", "2g", 0, 0.5, 0.2602], ["Mg", "1a", 0, 0, 0], ["Cu", "1b", 0.5, 0.5, 0], ["Cu", "2g", 0, 0.5, 0.6258], ["Sb", "1c", 0.5, 0.5, 0.5], ["Sb", "1d", 0, 0, 0.5], ["Sb", "2g", 0, 0.5, 0.8566]]}}, "notes_on_the_results": {"notes": ["The formation energy is relative to fcc Sr (ferromagnetic in r²SCAN, unlike the real metal; the moments lower that metal by about 8 meV per Sr atom), hcp Mg, fcc Cu and rhombohedral Sb.", "No lower state came from starting with parallel spins."]}, "run_times": {"relaxation_and_ground_state": ["The learned potential PET-MAD, first guess at the structure, which DFT may not use (10 atoms): 11 s on 4 vCPUs (AMD EPYC).", "r²SCAN single point, 5 runs (10 atoms): from 17 s (128 k-points, light settings) to 38 s (384 k-points) on 4 vCPUs (Intel Xeon), summing to 2.1 min.", "r²SCAN relaxation (10 atoms, 192 k-points, 5 steps): 14 s on 16 vCPUs (Intel Xeon).", "r²SCAN single point with band energies (10 atoms, 196 k-points, bands at 93 k-points): 32 s on 16 vCPUs (Intel Xeon).", "r²SCAN single point with density of states (10 atoms, 147 k-points, 1,176-point k-mesh for the density of states): 13 s on 16 vCPUs (Intel Xeon).", "r²SCAN+SOC single point with density of states (10 atoms, 147 k-points, 1,176-point k-mesh for the density of states): 71 s on 16 vCPUs (Intel Xeon).", "Together these used 44 vCPU-minutes."]}}